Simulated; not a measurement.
{"formula": "Sc2Pd4GaSn", "space_group": "R-3m", "property": "orbital make-up of the electronic states", "method": {"name": "r²SCAN, with Löwdin's projections of the states", "program": "our DFT code", "known_error": "In our tests on 61 crystals, our DFT code and VASP agreed within 0.05 eV on a centre and 1 point on a share nine times in ten, but another choice of orbitals often changes a share by 10 to 60% of itself, and typically moves a centre by 0.1 eV, or by 0.3 for an early metal's d and 0.7 for a metal's p."}, "notes": ["Our DFT code projects the states on free atoms' orbitals, made orthogonal by Löwdin's method, and our own script averages over energy, so counts and shares are approximate.", "A shell's centre is the mean energy of the middle 80% of its filled states, over all its element's atoms, and its marks are the means around their 10% and 90% points. Its count includes its share of the bonds, so a formally empty shell has one too.", "Energies are from the Fermi level, and states are counted down to −12 eV, or −17 for Sc 3d, Ga 4s, Ga 4p, Sn 5s and Sn 5p. A shell may have gaps between its marks, so its centre is a mean and needn't be a level. Weight in a distant band can pull a mark far out, and the centre too.", "Densities of states are of both spins, and are converged to about 5%, except beside narrow peaks and in dips. Those at the Fermi level are averaged over about 0.1 eV, so beside a steep edge they take in its tail.", "The rest of the states lies in shells that aren't named, such as most elements' outer s, or in no orbital, as between the atoms. Most metals' empty p shells aren't projected on, so their neighbours' counts and shares take in part of that weight.", "The d shell of Sc is wide enough to take in part of the neighbours' states, so its weight in the filled states and at the Fermi level can be too high.", "These states are calculated without spin–orbit coupling, which would split Sn 5p."], "values": {"filled_shells": {"Sc 3d": {"electrons_per_atom": 1.7, "centre_eV": -2.74, "lower_mark_eV": -5.7, "upper_mark_eV": -0.4}, "Pd 4d": {"electrons_per_atom": 9.3, "centre_eV": -3.58, "lower_mark_eV": -4.9, "upper_mark_eV": -2.2}, "Ga 4s": {"electrons_per_atom": 1.2, "centre_eV": -7.05, "lower_mark_eV": -8.3, "upper_mark_eV": -2.0}, "Ga 4p": {"electrons_per_atom": 2.5, "centre_eV": -3.19, "lower_mark_eV": -5.5, "upper_mark_eV": -0.5}, "Sn 5s": {"electrons_per_atom": 1.4, "centre_eV": -8.17, "lower_mark_eV": -9.5, "upper_mark_eV": -2.3}, "Sn 5p": {"electrons_per_atom": 3.1, "centre_eV": -3.4, "lower_mark_eV": -5.6, "upper_mark_eV": -0.6}}, "states_at_the_fermi_level_per_eV_per_atom": 0.46, "mean_states_per_eV_per_atom_in_ranges_from_the_fermi_level": {"−1.5 to 0 eV": 0.47, "−0.3 to 0 eV": 0.39, "0 to 0.3 eV": 0.49, "0 to 1.5 eV": 0.4}, "shares_at_the_fermi_level_percent": {"Sc 3d": 32, "Pd 4d": 27, "Ga 4p": 18, "Sn 5p": 10, "Sn 5s": 1, "Ga 4s": 1, "the rest": 10}, "states_at_the_fermi_level_per_eV_per_atom_of_its_element": {"Sc 3d": 0.59, "Pd 4d": 0.25, "Ga 4s": 0.044, "Ga 4p": 0.66, "Sn 5s": 0.053, "Sn 5p": 0.38}}, "structure": {"cell": {"a": 4.553, "c": 22.33}, "sites": [["Sc", "6c", 0, 0, 0.2514], ["Pd", "6c", 0, 0, 0.1193], ["Pd", "6c", 0, 0, 0.3722], ["Ga", "3a", 0, 0, 0], ["Sn", "3b", 0, 0, 0.5]], "relaxed_in": "r²SCAN", "starting_structure": "a calculated one from the Alexandria database"}, "ground_state": {"method": "r²SCAN", "program": "our DFT code", "energy_above_hull_meV_per_atom": 2, "magnetic_order": "none"}, "notes_on_the_results": {"notes": ["Within 1.5 eV of the Fermi level the density of states, per eV and atom and averaged over about 0.1 eV, is highest (0.86) at −1.00 eV. It stays above half of that from −1.18 to −0.38 eV. Within 1.5 eV of the Fermi level it is lowest (0.16) at −1.35 eV."]}, "run_times": {"this_property": ["Our DFT code, r²SCAN single point with density of states (8 atoms, 9×9×9 k-mesh, 17×17×17 k-mesh for the density of states): 27 s on 16 vCPUs (AMD EPYC)."]}}